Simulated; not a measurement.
{"material": "TiAl on Ga₂AsSb(110)", "family": "semiconductors under one contact", "design": {"semiconductor": "Ga2AsSb", "face": "(110)", "contact": "TiAl"}, "name": "TiAl on Ga₂AsSb(110)", "semiconductor": "Ga2AsSb", "semiconductor_face": "(110)", "contact": "TiAl", "contact_structure": "L1₀", "contact_space_group": "P4/mmm", "spin": "none, so any magnetic order is left out", "terminating_element": null, "segregated_element": null, "method": "Periodic cells of alternating semiconductor and contact, each with two interfaces and its own orientation of the contact, which takes the strain. The learned potential PET-MAD chose each cell's endings and arrangement. Our DFT code then relaxed all but the semiconductor's middle in r²SCAN (PAW, 480 eV). A barrier joins r²SCAN's Fermi level to the bulk's HSE06 band edges through the electrostatic potential in that middle, with spin–orbit coupling in the valence edge. It and the interface energy are means of the cell's two interfaces. The interface energy is against the bulk semiconductor and the strained contact, whose strain energy is the learned potential's, at the chemical potentials given, which are in the middle of any range that is left free, and against the pure element for any added atoms. That with no reservoir has each cell at the potentials that favour it least, of those that the two crystals allow with the difference between the two mixed elements held as given. A relaxation has settled once its forces are under 0.12 eV/Å and the next step promises under 0.03 eV, or once they are under 0.35 eV/Å and two steps have gained under 0.03 eV.", "check_against_measurements": {"summary": "The calculated electron barriers were compared with 84 published values, for cleanly laid metals and a few silicides on 16 semiconductors, and their difference between two semiconductors under one contact was 0.42 eV off (root mean square), or 0.38 eV without two partly finished cases. Diamond, SiC, GaN and ZnO were then set aside, as their barriers had been 0.6 to 1.2 eV off in separate checks of changing the contact, and on the other eleven it was 0.30 eV off, against 0.58 eV for predicting none, with barriers that were 0.16 eV too low on average, and nearly 0.4 eV on ZnS, ZnTe and CdTe. The difference between two contacts on one III–V crystal was worse than predicting none, and so was that between two nitrides or other such compounds on Si or Ge. On Ge, counting a later comparison, six of the seven contacts that were calculated under 0.35 eV measure 0.49 to 0.60. The ordered alloys, InAs, GaSb, AlSb, AlP, BP, BAs, BeTe, CdSe, the polar faces of CdS, compound contacts on any of these but Si and Ge, hole barriers, interface energies and the effect of changing the face are unchecked.", "properties": {"electron barrier": {"bar": "missed, with an error in a change of 0.42 eV, against a bar of 0.40 and 1.50 for predicting no change, once two partly finished cases are counted", "least_change_taken_as_resolved": "0.45 eV"}}, "failed": {"a barrier's change between two contacts on one III–V crystal": "an error in a change of 0.22 eV, against a bar of 0.40 and 0.17 for predicting no change", "a barrier's change between two nitrides or other such compounds on Si or Ge": "an error in a change of 0.36 eV, against a bar of 0.40 and 0.26 for predicting no change"}}, "notes": ["arsenic's chemical potential is against its layers as r²SCAN relaxed them, which lie much further apart than in grey arsenic", "every interface is clean and at 0 K; the search lets the outer 3 to 4 Å of each crystal mix, which for a reactive metal can take up most or all of the contact, as that may be only 11 Å thick", "the search is short and can miss the lowest arrangement, and the barriers have no image lowering or band bending", "the k-mesh is shifted to leave out the zone's centre, so states at a band's very edge aren't sampled; a negative barrier means that the Fermi level lies in the band, and its size is rough", "VASP supplied the band edges' small steps from the k-mesh to the true extrema, and the spin–orbit shift", "the two mixed elements' chemical potentials differ as the energies of formation of GaAs and GaSb do, or as nearly as the contact allows", "Ga₂AsSb is an ordered crystal, which stands for the alloy with equal parts", "a parent compound's calculated gap is 0.2 to 0.4 eV too narrow, so this crystal's is probably narrower than the real alloy's"], "caution": "Some of these results are doubtful; see the notes after them.", "electron_barrier_eV": 0.16, "hole_barrier_eV": 0.25, "hse06_band_gap_eV": 0.41, "interface_energy_J_per_m2": 0.45, "interface_energy_with_no_reservoir_J_per_m2": 0.91, "values_are": "means over the cells", "cells_without_a_result": 0, "barrier_standard_error_eV": 0.1, "barrier_standard_error_is": "from the difference between a cell's two interfaces", "chemical_potentials_against_the_elements_eV": {"Ga": -0.2, "As": -0.63, "Sb": -0.2, "Ti": -0.45, "Al": -0.45}, "cells": [{"contact_face": "(001)", "contact_strains_percent": [5.1, -1.0], "area_angstrom2": 49.3, "formula": "Al19As13Ga27Sb11Ti24", "electron_barrier_eV": 0.41, "hole_barrier_eV": 0.0, "interface_energy_J_per_m2": 0.35, "rough_electron_barriers_at_the_semiconductors_upper_and_lower_faces_from_the_field_in_its_middle_eV": [0.71, 0.1], "k_mesh": [4, 4, 1], "largest_force_eV_per_angstrom": 0.05, "relaxation_settled": true, "thickest_mixed_layer_angstrom": 0.2, "contact_atoms": 43, "contact_atoms_over_3.6_angstrom_from_the_semiconductors": 30, "structure_from_the_learned_potential": {"lattice_angstrom": [[0.0, 5.905, 0.0], [-8.351, 0.0, 0.0], [-0.269, 0.203, 39.402]], "species": ["Al", "Al", "Al", "Al", "Al", "Al", "Ti", "Ti", "Ti", "Ti", "Ti", "Ti", "As", "Ga", "As", "Ga", "Ga", "Al", "Sb", "Ga", "Ga", "Sb", "As", "As", "Ga", "Ga", "Ga", "Ga", "Sb", "Sb", "As", "Ga", "As", "Ga", "Ga", "Sb", "Ga", "Sb", "As", "Ga", "As", "Ga", "Ga", "Sb", "Ga", "Sb", "As", "Ga", "As", "Ga", "Ga", "Sb", "Ga", "Sb", "As", "As", "Ga", "Ga", "Ga", "Ga", "Sb", "Ga", "Ga", "As", "Ti", "Ti", "Ti", "Ti", "Ti", "Ti", "Al", "Al", "Al", "Al", "Al", "Al", "Ti", "Ti", "Ti", "Ti", "Ti", "Ti", "Al", "Al", "Al", "Al", "Al", "Al", "Ti", "Ti", "Ti", "Ti", "Ti", "Ti"], "cartesian_positions_angstrom": [[-3.451, 1.994, -17.819], [-3.453, 4.976, -17.821], [-6.249, 4.972, -17.822], [-0.659, 4.984, -17.813], [-0.656, 2.004, -17.801], [-6.252, 1.998, -17.802], [-4.818, 3.467, -15.872], [-2.068, 3.514, -15.854], [-4.845, 0.504, -15.82], [-2.064, 0.528, -15.816], [-7.648, 3.505, -15.792], [-7.632, 0.51, -15.744], [-6.105, 4.905, -14.053], [-3.443, 2.028, -14.05], [-0.783, 4.982, -13.933], [-0.699, 2.092, -13.932], [-6.209, 2.145, -13.88], [-3.496, 4.896, -13.802], [-2.124, 1.727, -11.573], [-0.14, 5.82, -11.486], [-4.035, 5.632, -11.473], [-6.205, 1.303, -11.41], [-0.003, 4.442, -9.404], [-4.16, 4.432, -9.318], [-6.258, 3.064, -9.453], [-2.075, 3.12, -9.344], [-8.333, 5.808, -7.302], [-4.19, 5.824, -7.274], [-6.268, 1.504, -7.328], [-2.078, 1.462, -7.32], [-4.176, 4.429, -5.22], [-6.264, 3.055, -5.22], [-8.351, 4.429, -5.22], [-2.088, 3.055, -5.22], [-4.176, 5.803, -3.132], [-6.264, 1.476, -3.132], [-8.351, 5.803, -3.132], [-2.088, 1.476, -3.132], [-4.176, 4.429, -1.044], [-6.264, 3.055, -1.044], [-8.351, 4.429, -1.044], [-2.088, 3.055, -1.044], [-4.176, 5.803, 1.044], [-6.264, 1.476, 1.044], [-8.351, 5.803, 1.044], [-2.088, 1.476, 1.044], [-4.176, 4.429, 3.132], [-6.264, 3.055, 3.132], [-8.351, 4.429, 3.132], [-2.088, 3.055, 3.132], [-4.176, 5.803, 5.22], [-6.264, 1.476, 5.22], [-8.351, 5.803, 5.22], [-2.088, 1.476, 5.22], [-0.088, 4.474, 7.238], [-4.058, 4.323, 7.23], [-6.293, 3.058, 7.343], [-1.984, 2.882, 7.39], [-3.653, 5.159, 9.563], [-0.926, 5.18, 9.614], [-6.446, 5.254, 9.674], [-6.525, 2.211, 9.632], [-1.005, 2.152, 9.626], [-3.765, 2.153, 9.888], [-2.336, 0.683, 11.616], [-2.335, 3.664, 11.61], [-7.925, 0.797, 11.604], [-7.912, 3.691, 11.608], [-5.092, 3.694, 11.672], [-5.093, 0.759, 11.731], [-0.934, 5.164, 13.608], [-0.944, 2.214, 13.618], [-6.52, 2.235, 13.628], [-6.518, 5.173, 13.63], [-3.707, 5.152, 13.636], [-3.71, 2.22, 13.655], [-7.901, 0.74, 15.623], [-5.117, 0.737, 15.613], [-2.326, 0.73, 15.622], [-7.9, 3.696, 15.621], [-5.117, 3.694, 15.625], [-2.326, 3.688, 15.624], [-0.939, 2.219, 17.608], [-6.505, 2.219, 17.608], [-3.722, 2.216, 17.609], [-0.94, 5.166, 17.61], [-6.505, 5.168, 17.609], [-3.723, 5.166, 17.611], [-7.899, 0.741, 19.586], [-5.117, 0.738, 19.594], [-2.328, 0.74, 19.597], [-7.9, 3.689, 19.6], [-5.115, 3.685, 19.604], [-2.328, 3.689, 19.606]]}, "structure_relaxed_in_r2scan": {"lattice_angstrom": [[0.0, 5.905, 0.0], [-8.351, 0.0, 0.0], [-0.267, 0.21, 39.437]], "species": ["Al", "Al", "Al", "Al", "Al", "Al", "Ti", "Ti", "Ti", "Ti", "Ti", "Ti", "As", "Ga", "As", "Ga", "Ga", "Al", "Sb", "Ga", "Ga", "Sb", "As", "As", "Ga", "Ga", "Ga", "Ga", "Sb", "Sb", "As", "Ga", "As", "Ga", "Ga", "Sb", "Ga", "Sb", "As", "Ga", "As", "Ga", "Ga", "Sb", "Ga", "Sb", "As", "Ga", "As", "Ga", "Ga", "Sb", "Ga", "Sb", "As", "As", "Ga", "Ga", "Ga", "Ga", "Sb", "Ga", "Ga", "As", "Ti", "Ti", "Ti", "Ti", "Ti", "Ti", "Al", "Al", "Al", "Al", "Al", "Al", "Ti", "Ti", "Ti", "Ti", "Ti", "Ti", "Al", "Al", "Al", "Al", "Al", "Al", "Ti", "Ti", "Ti", "Ti", "Ti", "Ti"], "cartesian_positions_angstrom": [[-3.466, 1.994, -17.824], [-3.464, 4.975, -17.846], [-6.254, 4.967, -17.83], [-0.664, 4.984, -17.837], [-0.658, 2.002, -17.806], [-6.256, 1.984, -17.806], [-4.826, 3.476, -15.877], [-2.082, 3.528, -15.89], [-4.84, 0.485, -15.83], [-2.08, 0.536, -15.852], [-7.654, 3.519, -15.812], [-7.646, 0.493, -15.758], [-6.117, 4.873, -14.024], [-3.453, 2.031, -14.035], [-0.782, 4.973, -13.948], [-0.707, 2.12, -13.928], [-6.211, 2.141, -13.873], [-3.484, 4.895, -13.831], [-2.118, 1.724, -11.58], [-0.126, 5.808, -11.463], [-4.028, 5.608, -11.483], [-6.195, 1.312, -11.406], [-0.0, 4.435, -9.383], [-4.158, 4.434, -9.316], [-6.254, 3.071, -9.448], [-2.076, 3.114, -9.34], [-8.331, 5.811, -7.292], [-4.188, 5.823, -7.268], [-6.267, 1.505, -7.33], [-2.077, 1.457, -7.319], [-4.176, 4.429, -5.22], [-6.264, 3.055, -5.22], [-8.351, 4.429, -5.22], [-2.088, 3.055, -5.22], [-4.176, 5.803, -3.132], [-6.264, 1.476, -3.132], [-8.351, 5.803, -3.132], [-2.088, 1.476, -3.132], [-4.176, 4.429, -1.044], [-6.264, 3.055, -1.044], [-8.351, 4.429, -1.044], [-2.088, 3.055, -1.044], [-4.176, 5.803, 1.044], [-6.264, 1.476, 1.044], [-8.351, 5.803, 1.044], [-2.088, 1.476, 1.044], [-4.176, 4.429, 3.132], [-6.264, 3.055, 3.132], [-8.351, 4.429, 3.132], [-2.088, 3.055, 3.132], [-4.176, 5.803, 5.22], [-6.264, 1.476, 5.22], [-8.351, 5.803, 5.22], [-2.088, 1.476, 5.22], [-0.085, 4.467, 7.225], [-4.044, 4.312, 7.224], [-6.295, 3.041, 7.361], [-1.953, 2.86, 7.385], [-3.64, 5.185, 9.556], [-0.921, 5.192, 9.617], [-6.456, 5.296, 9.687], [-6.553, 2.223, 9.664], [-1.018, 2.144, 9.622], [-3.776, 2.131, 9.9], [-2.342, 0.676, 11.634], [-2.337, 3.653, 11.62], [-7.939, 0.811, 11.651], [-7.924, 3.718, 11.64], [-5.098, 3.7, 11.691], [-5.101, 0.764, 11.752], [-0.947, 5.165, 13.631], [-0.954, 2.22, 13.632], [-6.523, 2.245, 13.645], [-6.526, 5.179, 13.646], [-3.715, 5.149, 13.649], [-3.712, 2.218, 13.666], [-7.909, 0.747, 15.599], [-5.12, 0.741, 15.598], [-2.332, 0.732, 15.602], [-7.907, 3.704, 15.6], [-5.12, 3.698, 15.612], [-2.332, 3.688, 15.606], [-0.943, 2.221, 17.625], [-6.511, 2.219, 17.621], [-3.727, 2.218, 17.622], [-0.945, 5.169, 17.63], [-6.511, 5.169, 17.627], [-3.726, 5.169, 17.631], [-7.902, 0.747, 19.631], [-5.122, 0.741, 19.63], [-2.334, 0.751, 19.645], [-7.903, 3.69, 19.645], [-5.121, 3.684, 19.642], [-2.333, 3.692, 19.655]]}}, {"contact_face": "(110)", "contact_strains_percent": [5.1, 2.7], "area_angstrom2": 49.3, "formula": "Al16As12Ga22Sb12Ti21", "electron_barrier_eV": 0.06, "hole_barrier_eV": 0.35, "interface_energy_J_per_m2": 0.25, "rough_electron_barriers_at_the_semiconductors_upper_and_lower_faces_from_the_field_in_its_middle_eV": [-0.03, 0.16], "k_mesh": [4, 4, 1], "largest_force_eV_per_angstrom": 0.077, "relaxation_settled": true, "thickest_mixed_layer_angstrom": 1.4, "contact_atoms": 37, "contact_atoms_over_3.6_angstrom_from_the_semiconductors": 22, "structure_from_the_learned_potential": {"lattice_angstrom": [[4.176, 5.905, 0.0], [-4.176, 5.905, 0.0], [-0.003, -5.807, 35.938]], "species": ["Ti", "Ti", "Ti", "Ti", "Al", "Al", "Al", "Al", "Ti", "Ti", "Ti", "Ti", "Ga", "Ga", "Sb", "Sb", "Ti", "Ga", "Ga", "As", "As", "Sb", "Ga", "Ga", "Sb", "As", "Ga", "As", "Ga", "Ga", "Sb", "Ga", "Sb", "As", "Ga", "As", "Ga", "Ga", "Sb", "Ga", "Sb", "As", "Ga", "As", "Ga", "Ga", "Sb", "Ga", "Sb", "As", "As", "Ga", "Ga", "Ga", "Ga", "Sb", "Sb", "As", "As", "Ti", "Ti", "Ti", "Ti", "Al", "Al", "Al", "Al", "Ti", "Ti", "Ti", "Ti", "Al", "Al", "Al", "Al", "Ti", "Ti", "Ti", "Ti", "Al", "Al", "Al", "Al"], "cartesian_positions_angstrom": [[2.092, 5.867, -15.631], [-2.084, 5.865, -15.623], [-2.084, 8.809, -15.547], [2.093, 8.812, -15.526], [0.001, 10.277, -14.262], [0.006, 4.372, -14.262], [0.002, 7.362, -14.246], [0.005, 1.457, -14.245], [2.091, 5.865, -12.918], [-2.084, 5.815, -12.896], [-2.084, 8.872, -12.657], [2.093, 8.867, -12.606], [-0.04, 10.425, -11.601], [0.05, 4.523, -11.6], [0.02, 7.291, -11.406], [-0.015, 1.385, -11.402], [-2.087, 5.716, -10.148], [-2.086, 9.173, -9.89], [2.095, 8.724, -9.654], [-0.109, 4.33, -9.034], [0.12, 10.231, -9.036], [-2.089, 7.493, -7.503], [-0.024, 5.912, -7.176], [0.023, 11.814, -7.179], [2.088, 7.402, -7.367], [0.0, 10.334, -5.22], [2.088, 3.055, -5.22], [0.0, 4.429, -5.22], [-2.088, 3.055, -5.22], [0.0, 11.708, -3.132], [-2.088, 7.381, -3.132], [0.0, 5.803, -3.132], [2.088, 7.381, -3.132], [0.0, 10.334, -1.044], [2.088, 3.055, -1.044], [0.0, 4.429, -1.044], [-2.088, 3.055, -1.044], [0.0, 11.708, 1.044], [-2.088, 7.381, 1.044], [0.0, 5.803, 1.044], [2.088, 7.381, 1.044], [0.0, 10.334, 3.132], [2.088, 3.055, 3.132], [0.0, 4.429, 3.132], [-2.088, 3.055, 3.132], [0.0, 11.708, 5.22], [-2.088, 7.381, 5.22], [0.0, 5.803, 5.22], [2.088, 7.381, 5.22], [0.001, 10.327, 7.267], [0.001, 4.422, 7.267], [-2.087, 8.963, 7.325], [2.089, 8.963, 7.326], [-0.0, 11.829, 9.212], [0.0, 5.923, 9.212], [-2.088, 7.501, 9.565], [2.088, 7.501, 9.565], [-0.002, 10.145, 11.035], [-0.002, 4.24, 11.035], [-2.089, 5.854, 11.972], [2.087, 5.854, 11.972], [2.088, 8.825, 12.049], [-2.088, 8.825, 12.048], [-0.001, 1.474, 13.398], [-0.001, 7.379, 13.398], [-0.0, 10.388, 13.543], [0.0, 4.483, 13.543], [2.088, 5.958, 14.788], [-2.088, 5.958, 14.785], [2.089, 8.902, 14.82], [-2.086, 8.902, 14.82], [0.001, 1.528, 16.183], [0.0, 4.481, 16.229], [-0.001, 7.433, 16.183], [-0.0, 10.386, 16.228], [-2.087, 8.906, 17.587], [2.089, 5.964, 17.569], [2.089, 8.908, 17.584], [-2.087, 5.962, 17.571], [0.0, 1.547, 18.948], [0.003, 4.468, 18.958], [0.0, 7.452, 18.948], [-0.003, 10.374, 18.958]]}, "structure_relaxed_in_r2scan": {"lattice_angstrom": [[4.176, 5.905, 0.0], [-4.176, 5.905, 0.0], [-0.004, -5.813, 35.919]], "species": ["Ti", "Ti", "Ti", "Ti", "Al", "Al", "Al", "Al", "Ti", "Ti", "Ti", "Ti", "Ga", "Ga", "Sb", "Sb", "Ti", "Ga", "Ga", "As", "As", "Sb", "Ga", "Ga", "Sb", "As", "Ga", "As", "Ga", "Ga", "Sb", "Ga", "Sb", "As", "Ga", "As", "Ga", "Ga", "Sb", "Ga", "Sb", "As", "Ga", "As", "Ga", "Ga", "Sb", "Ga", "Sb", "As", "As", "Ga", "Ga", "Ga", "Ga", "Sb", "Sb", "As", "As", "Ti", "Ti", "Ti", "Ti", "Al", "Al", "Al", "Al", "Ti", "Ti", "Ti", "Ti", "Al", "Al", "Al", "Al", "Ti", "Ti", "Ti", "Ti", "Al", "Al", "Al", "Al"], "cartesian_positions_angstrom": [[2.093, 5.876, -15.628], [-2.084, 5.868, -15.624], [-2.083, 8.82, -15.533], [2.093, 8.817, -15.506], [0.002, 10.263, -14.249], [0.007, 4.358, -14.25], [0.0, 7.375, -14.22], [0.008, 1.47, -14.22], [2.091, 5.863, -12.928], [-2.083, 5.813, -12.878], [-2.084, 8.837, -12.628], [2.092, 8.872, -12.531], [-0.077, 10.387, -11.634], [0.085, 4.482, -11.634], [0.004, 7.27, -11.377], [0.005, 1.364, -11.378], [-2.084, 5.441, -10.21], [-2.084, 9.148, -9.858], [2.093, 8.704, -9.629], [-0.086, 4.334, -9.015], [0.094, 10.236, -9.016], [-2.087, 7.523, -7.499], [-0.046, 5.918, -7.166], [0.048, 11.822, -7.167], [2.09, 7.381, -7.355], [0.0, 10.334, -5.22], [2.088, 3.055, -5.22], [0.0, 4.429, -5.22], [-2.088, 3.055, -5.22], [0.0, 11.708, -3.132], [-2.088, 7.381, -3.132], [0.0, 5.803, -3.132], [2.088, 7.381, -3.132], [0.0, 10.334, -1.044], [2.088, 3.055, -1.044], [0.0, 4.429, -1.044], [-2.088, 3.055, -1.044], [0.0, 11.708, 1.044], [-2.088, 7.381, 1.044], [0.0, 5.803, 1.044], [2.088, 7.381, 1.044], [0.0, 10.334, 3.132], [2.088, 3.055, 3.132], [0.0, 4.429, 3.132], [-2.088, 3.055, 3.132], [0.0, 11.708, 5.22], [-2.088, 7.381, 5.22], [0.0, 5.803, 5.22], [2.088, 7.381, 5.22], [0.0, 10.32, 7.247], [0.001, 4.415, 7.247], [-2.087, 8.956, 7.333], [2.088, 8.956, 7.332], [0.002, 11.835, 9.189], [0.001, 5.93, 9.189], [-2.087, 7.507, 9.561], [2.089, 7.508, 9.562], [0.0, 10.178, 11.026], [0.001, 4.273, 11.026], [-2.087, 5.843, 12.02], [2.088, 5.838, 12.014], [2.089, 8.825, 12.048], [-2.087, 8.826, 12.05], [0.001, 1.472, 13.4], [0.0, 7.377, 13.401], [0.001, 10.377, 13.539], [0.001, 4.472, 13.539], [2.089, 5.951, 14.794], [-2.087, 5.944, 14.789], [2.089, 8.892, 14.832], [-2.087, 8.894, 14.835], [0.003, 1.519, 16.178], [-0.0, 4.47, 16.228], [-0.002, 7.424, 16.178], [0.001, 10.375, 16.228], [-2.087, 8.901, 17.598], [2.089, 5.958, 17.557], [2.089, 8.906, 17.596], [-2.087, 5.956, 17.574], [-0.002, 1.545, 18.95], [0.009, 4.461, 18.959], [0.003, 7.451, 18.95], [-0.007, 10.367, 18.959]]}}, {"contact_face": "(001)", "contact_strains_percent": [5.1, -1.0], "area_angstrom2": 98.6, "formula": "Al36As24Ga53Sb29Ti49", "electron_barrier_eV": 0.12, "hole_barrier_eV": 0.29, "interface_energy_J_per_m2": 0.55, "rough_electron_barriers_at_the_semiconductors_upper_and_lower_faces_from_the_field_in_its_middle_eV": [0.3, -0.07], "k_mesh": [4, 2, 1], "largest_force_eV_per_angstrom": 0.064, "relaxation_settled": true, "thickest_mixed_layer_angstrom": 0.4, "contact_atoms": 85, "contact_atoms_over_3.6_angstrom_from_the_semiconductors": 60, "structure_from_the_learned_potential": {"lattice_angstrom": [[8.351, 0.0, 0.0], [0.0, 11.811, 0.0], [0.803, -4.506, 41.23]], "species": ["Al", "Al", "Al", "Al", "Al", "Al", "Al", "Al", "Al", "Al", "Al", "Al", "Ti", "Ti", "Ti", "Ti", "Ti", "Ti", "Ti", "Ti", "Ti", "Ti", "Ti", "Ti", "Ga", "Ga", "Ga", "Ga", "Ga", "Ga", "Sb", "Sb", "Sb", "Sb", "As", "As", "As", "As", "Ga", "Ga", "Ga", "Ga", "Ga", "Ga", "Ga", "Ga", "Sb", "Sb", "Sb", "Sb", "As", "Ga", "As", "Ga", "As", "Ga", "As", "Ga", "Ga", "Sb", "Ga", "Sb", "Ga", "Sb", "Ga", "Sb", "As", "Ga", "As", "Ga", "As", "Ga", "As", "Ga", "Ga", "Sb", "Ga", "Sb", "Ga", "Sb", "Ga", "Sb", "As", "Ga", "As", "Ga", "As", "Ga", "As", "Ga", "Ga", "Sb", "Ga", "Sb", "Ga", "Sb", "Ga", "Sb", "As", "As", "As", "As", "Ga", "Ga", "Ga", "Ga", "Ga", "Ga", "Sb", "Ga", "Ga", "Sb", "Sb", "Sb", "As", "Ga", "As", "Ga", "As", "Ga", "Sb", "Sb", "Ti", "Sb", "Ga", "Ga", "Ga", "Sb", "Sb", "Ga", "As", "Ti", "Ti", "Ti", "Ti", "Ti", "Ti", "Ti", "Ti", "Ti", "Ti", "Ti", "Ti", "Al", "Al", "Al", "Al", "Al", "Al", "Al", "Al", "Al", "Al", "Al", "Al", "Ti", "Ti", "Ti", "Ti", "Ti", "Ti", "Ti", "Ti", "Ti", "Ti", "Ti", "Ti", "Al", "Al", "Al", "Al", "Al", "Al", "Al", "Al", "Al", "Al", "Al", "Al", "Ti", "Ti", "Ti", "Ti", "Ti", "Ti", "Ti", "Ti", "Ti", "Ti", "Ti", "Ti"], "cartesian_positions_angstrom": [[7.33, 9.402, -15.615], [1.069, 3.502, -15.618], [3.194, 5.476, -15.613], [5.206, 11.382, -15.613], [5.275, 7.422, -15.614], [1.098, 7.44, -15.611], [3.126, 1.522, -15.618], [7.3, 1.542, -15.615], [7.367, 5.47, -15.609], [1.032, 11.375, -15.609], [5.26, 3.504, -15.594], [3.139, 9.403, -15.59], [3.177, 3.49, -13.675], [5.222, 9.397, -13.676], [1.165, 5.486, -13.623], [7.233, 11.4, -13.631], [1.052, 9.426, -13.629], [7.346, 3.52, -13.627], [7.407, 7.409, -13.633], [5.325, 5.455, -13.621], [0.997, 1.506, -13.641], [3.075, 11.363, -13.628], [3.233, 7.429, -13.619], [5.165, 1.529, -13.624], [1.109, 3.552, -11.87], [7.295, 9.47, -11.875], [3.356, 5.27, -11.697], [5.031, 11.171, -11.698], [7.485, 5.418, -11.675], [0.912, 11.332, -11.674], [1.286, 7.489, -11.544], [7.11, 1.585, -11.539], [5.29, 7.466, -11.529], [3.113, 1.554, -11.526], [4.104, 4.462, -9.406], [4.264, 10.365, -9.409], [8.2, 4.53, -9.375], [0.166, 10.423, -9.388], [6.228, 3.062, -9.394], [2.141, 8.956, -9.394], [6.288, 8.97, -9.396], [2.067, 3.078, -9.4], [4.206, 5.792, -7.311], [4.147, 11.7, -7.313], [0.025, 5.834, -7.26], [8.326, 11.737, -7.267], [6.215, 1.468, -7.32], [2.139, 7.372, -7.315], [6.301, 7.385, -7.323], [2.05, 1.481, -7.334], [0.0, 10.334, -5.22], [6.264, 8.96, -5.22], [0.0, 4.429, -5.22], [6.264, 3.055, -5.22], [4.176, 10.334, -5.22], [2.088, 8.96, -5.22], [4.176, 4.429, -5.22], [2.088, 3.055, -5.22], [0.0, 11.708, -3.132], [6.264, 7.381, -3.132], [0.0, 5.803, -3.132], [6.264, 1.476, -3.132], [4.176, 11.708, -3.132], [2.088, 7.381, -3.132], [4.176, 5.803, -3.132], [2.088, 1.476, -3.132], [0.0, 10.334, -1.044], [6.264, 8.96, -1.044], [0.0, 4.429, -1.044], [6.264, 3.055, -1.044], [4.176, 10.334, -1.044], [2.088, 8.96, -1.044], [4.176, 4.429, -1.044], [2.088, 3.055, -1.044], [0.0, 11.708, 1.044], [6.264, 7.381, 1.044], [0.0, 5.803, 1.044], [6.264, 1.476, 1.044], [4.176, 11.708, 1.044], [2.088, 7.381, 1.044], [4.176, 5.803, 1.044], [2.088, 1.476, 1.044], [0.0, 10.334, 3.132], [6.264, 8.96, 3.132], [0.0, 4.429, 3.132], [6.264, 3.055, 3.132], [4.176, 10.334, 3.132], [2.088, 8.96, 3.132], [4.176, 4.429, 3.132], [2.088, 3.055, 3.132], [0.0, 11.708, 5.22], [6.264, 7.381, 5.22], [0.0, 5.803, 5.22], [6.264, 1.476, 5.22], [4.176, 11.708, 5.22], [2.088, 7.381, 5.22], [4.176, 5.803, 5.22], [2.088, 1.476, 5.22], [4.183, 10.254, 7.205], [8.33, 10.286, 7.252], [4.209, 4.475, 7.327], [8.339, 4.494, 7.365], [2.098, 3.128, 7.285], [2.079, 8.964, 7.286], [6.254, 3.0, 7.372], [6.269, 8.853, 7.388], [4.338, 6.033, 9.29], [8.337, 11.585, 9.347], [2.052, 1.39, 9.267], [4.0, 11.421, 9.361], [8.219, 6.081, 9.367], [6.148, 1.2, 9.42], [2.187, 7.535, 9.467], [6.262, 7.74, 9.75], [3.102, 9.59, 11.054], [2.007, 3.148, 11.152], [4.091, 4.455, 11.197], [6.157, 3.104, 11.177], [8.247, 4.434, 11.204], [0.931, 10.752, 11.488], [5.97, 6.859, 13.386], [1.911, 6.822, 13.405], [8.056, 0.591, 13.426], [8.197, 9.104, 13.44], [3.824, 9.038, 13.506], [3.978, 4.898, 13.635], [8.128, 4.878, 13.636], [1.866, 2.605, 13.716], [6.042, 2.664, 13.758], [1.936, 11.078, 13.864], [5.949, 11.029, 13.875], [8.135, 6.909, 15.547], [3.961, 6.901, 15.556], [6.036, 8.848, 15.566], [1.87, 4.902, 15.575], [6.06, 4.921, 15.58], [1.896, 8.854, 15.604], [3.978, 10.799, 15.639], [3.955, 2.923, 15.651], [8.142, 2.883, 15.657], [8.127, 10.84, 15.732], [6.048, 0.904, 15.808], [1.858, 0.919, 15.828], [8.137, 4.935, 17.591], [6.051, 6.882, 17.594], [1.869, 6.874, 17.595], [3.96, 4.936, 17.594], [3.968, 8.812, 17.614], [8.132, 8.811, 17.62], [6.049, 2.974, 17.641], [3.964, 0.957, 17.654], [1.87, 2.978, 17.647], [1.886, 10.754, 17.676], [6.033, 10.747, 17.684], [8.13, 0.973, 17.709], [8.136, 6.865, 19.637], [3.961, 6.865, 19.632], [1.873, 8.81, 19.64], [8.137, 10.779, 19.646], [6.047, 8.809, 19.649], [3.96, 10.783, 19.64], [1.879, 0.968, 19.622], [8.136, 2.963, 19.637], [6.044, 0.968, 19.626], [3.962, 2.956, 19.62], [1.873, 4.924, 19.629], [6.049, 4.923, 19.627], [8.132, 4.905, 21.633], [3.96, 4.902, 21.631], [1.869, 6.866, 21.637], [8.132, 8.832, 21.635], [6.041, 6.864, 21.64], [3.955, 8.832, 21.636], [1.874, 10.806, 21.625], [8.139, 0.967, 21.621], [6.046, 10.806, 21.628], [3.964, 0.969, 21.621], [1.878, 2.938, 21.622], [6.047, 2.939, 21.624], [8.124, 6.868, 23.629], [3.948, 6.863, 23.634], [1.862, 8.836, 23.626], [8.137, 10.81, 23.623], [6.038, 8.839, 23.631], [3.963, 10.808, 23.631], [1.884, 0.966, 23.619], [8.146, 2.929, 23.622], [6.058, 0.963, 23.623], [3.968, 2.932, 23.63], [1.871, 4.898, 23.631], [6.044, 4.896, 23.638]]}, "structure_relaxed_in_r2scan": {"lattice_angstrom": [[8.351, 0.0, 0.0], [0.0, 11.811, 0.0], [0.8, -4.509, 41.232]], "species": ["Al", "Al", "Al", "Al", "Al", "Al", "Al", "Al", "Al", "Al", "Al", "Al", "Ti", "Ti", "Ti", "Ti", "Ti", "Ti", "Ti", "Ti", "Ti", "Ti", "Ti", "Ti", "Ga", "Ga", "Ga", "Ga", "Ga", "Ga", "Sb", "Sb", "Sb", "Sb", "As", "As", "As", "As", "Ga", "Ga", "Ga", "Ga", "Ga", "Ga", "Ga", "Ga", "Sb", "Sb", "Sb", "Sb", "As", "Ga", "As", "Ga", "As", "Ga", "As", "Ga", "Ga", "Sb", "Ga", "Sb", "Ga", "Sb", "Ga", "Sb", "As", "Ga", "As", "Ga", "As", "Ga", "As", "Ga", "Ga", "Sb", "Ga", "Sb", "Ga", "Sb", "Ga", "Sb", "As", "Ga", "As", "Ga", "As", "Ga", "As", "Ga", "Ga", "Sb", "Ga", "Sb", "Ga", "Sb", "Ga", "Sb", "As", "As", "As", "As", "Ga", "Ga", "Ga", "Ga", "Ga", "Ga", "Sb", "Ga", "Ga", "Sb", "Sb", "Sb", "As", "Ga", "As", "Ga", "As", "Ga", "Sb", "Sb", "Ti", "Sb", "Ga", "Ga", "Ga", "Sb", "Sb", "Ga", "As", "Ti", "Ti", "Ti", "Ti", "Ti", "Ti", "Ti", "Ti", "Ti", "Ti", "Ti", "Ti", "Al", "Al", "Al", "Al", "Al", "Al", "Al", "Al", "Al", "Al", "Al", "Al", "Ti", "Ti", "Ti", "Ti", "Ti", "Ti", "Ti", "Ti", "Ti", "Ti", "Ti", "Ti", "Al", "Al", "Al", "Al", "Al", "Al", "Al", "Al", "Al", "Al", "Al", "Al", "Ti", "Ti", "Ti", "Ti", "Ti", "Ti", "Ti", "Ti", "Ti", "Ti", "Ti", "Ti"], "cartesian_positions_angstrom": [[7.329, 9.4, -15.632], [1.076, 3.51, -15.64], [3.199, 5.484, -15.625], [5.202, 11.389, -15.621], [5.276, 7.409, -15.621], [1.109, 7.43, -15.628], [3.131, 1.516, -15.626], [7.294, 1.543, -15.632], [7.378, 5.469, -15.629], [1.027, 11.372, -15.623], [5.262, 3.505, -15.606], [3.143, 9.394, -15.597], [3.172, 3.485, -13.723], [5.233, 9.39, -13.722], [1.18, 5.499, -13.636], [7.225, 11.418, -13.654], [1.032, 9.419, -13.665], [7.374, 3.519, -13.662], [7.408, 7.404, -13.654], [5.347, 5.458, -13.61], [1.001, 1.507, -13.673], [3.06, 11.364, -13.628], [3.242, 7.444, -13.604], [5.164, 1.547, -13.616], [1.121, 3.542, -11.931], [7.286, 9.466, -11.944], [3.382, 5.228, -11.725], [5.007, 11.13, -11.733], [7.493, 5.377, -11.678], [0.91, 11.288, -11.693], [1.284, 7.501, -11.562], [7.12, 1.601, -11.563], [5.308, 7.491, -11.533], [3.101, 1.577, -11.535], [4.108, 4.463, -9.405], [4.252, 10.372, -9.411], [8.205, 4.527, -9.348], [0.147, 10.414, -9.373], [6.236, 3.045, -9.384], [2.129, 8.944, -9.388], [6.279, 8.975, -9.378], [2.059, 3.088, -9.396], [4.21, 5.786, -7.306], [4.138, 11.695, -7.307], [0.022, 5.831, -7.25], [8.327, 11.727, -7.262], [6.213, 1.458, -7.313], [2.14, 7.365, -7.31], [6.299, 7.384, -7.314], [2.047, 1.482, -7.331], [0.0, 10.334, -5.22], [6.264, 8.96, -5.22], [0.0, 4.429, -5.22], [6.264, 3.055, -5.22], [4.176, 10.334, -5.22], [2.088, 8.96, -5.22], [4.176, 4.429, -5.22], [2.088, 3.055, -5.22], [0.0, 11.708, -3.132], [6.264, 7.381, -3.132], [0.0, 5.803, -3.132], [6.264, 1.476, -3.132], [4.176, 11.708, -3.132], [2.088, 7.381, -3.132], [4.176, 5.803, -3.132], [2.088, 1.476, -3.132], [0.0, 10.334, -1.044], [6.264, 8.96, -1.044], [0.0, 4.429, -1.044], [6.264, 3.055, -1.044], [4.176, 10.334, -1.044], [2.088, 8.96, -1.044], [4.176, 4.429, -1.044], [2.088, 3.055, -1.044], [0.0, 11.708, 1.044], [6.264, 7.381, 1.044], [0.0, 5.803, 1.044], [6.264, 1.476, 1.044], [4.176, 11.708, 1.044], [2.088, 7.381, 1.044], [4.176, 5.803, 1.044], [2.088, 1.476, 1.044], [0.0, 10.334, 3.132], [6.264, 8.96, 3.132], [0.0, 4.429, 3.132], [6.264, 3.055, 3.132], [4.176, 10.334, 3.132], [2.088, 8.96, 3.132], [4.176, 4.429, 3.132], [2.088, 3.055, 3.132], [0.0, 11.708, 5.22], [6.264, 7.381, 5.22], [0.0, 5.803, 5.22], [6.264, 1.476, 5.22], [4.176, 11.708, 5.22], [2.088, 7.381, 5.22], [4.176, 5.803, 5.22], [2.088, 1.476, 5.22], [4.18, 10.264, 7.198], [8.326, 10.289, 7.245], [4.217, 4.479, 7.321], [8.344, 4.504, 7.366], [2.105, 3.141, 7.281], [2.077, 8.971, 7.283], [6.255, 3.002, 7.376], [6.262, 8.868, 7.377], [4.353, 6.039, 9.288], [8.335, 11.593, 9.348], [2.041, 1.4, 9.248], [3.989, 11.431, 9.354], [8.224, 6.114, 9.374], [6.143, 1.203, 9.421], [2.211, 7.55, 9.467], [6.267, 7.775, 9.745], [3.114, 9.594, 11.037], [1.975, 3.149, 11.137], [4.068, 4.465, 11.199], [6.139, 3.113, 11.167], [8.228, 4.458, 11.196], [0.967, 10.791, 11.478], [5.977, 6.837, 13.403], [1.904, 6.837, 13.421], [8.075, 0.566, 13.487], [8.148, 9.145, 13.458], [3.821, 9.029, 13.543], [3.972, 4.888, 13.665], [8.141, 4.845, 13.662], [1.863, 2.574, 13.731], [6.059, 2.647, 13.768], [1.974, 11.07, 13.861], [5.926, 11.054, 13.875], [8.132, 6.901, 15.559], [3.956, 6.902, 15.562], [6.021, 8.824, 15.569], [1.867, 4.892, 15.577], [6.06, 4.922, 15.592], [1.885, 8.832, 15.604], [3.992, 10.759, 15.651], [3.954, 2.918, 15.663], [8.141, 2.895, 15.695], [8.124, 10.82, 15.732], [6.059, 0.889, 15.839], [1.844, 0.904, 15.855], [8.136, 4.929, 17.6], [6.041, 6.879, 17.604], [1.872, 6.869, 17.598], [3.958, 4.93, 17.595], [3.962, 8.8, 17.629], [8.125, 8.8, 17.622], [6.044, 2.975, 17.646], [3.963, 0.943, 17.646], [1.875, 2.976, 17.649], [1.881, 10.729, 17.68], [6.036, 10.723, 17.7], [8.128, 0.961, 17.714], [8.133, 6.854, 19.631], [3.953, 6.857, 19.634], [1.87, 8.802, 19.641], [8.132, 10.767, 19.64], [6.042, 8.796, 19.654], [3.956, 10.77, 19.635], [1.877, 0.957, 19.598], [8.134, 2.966, 19.623], [6.044, 0.963, 19.606], [3.959, 2.952, 19.6], [1.874, 4.922, 19.616], [6.042, 4.926, 19.62], [8.132, 4.903, 21.634], [3.957, 4.895, 21.627], [1.863, 6.856, 21.64], [8.13, 8.821, 21.637], [6.039, 6.855, 21.647], [3.949, 8.82, 21.642], [1.872, 10.8, 21.623], [8.141, 0.961, 21.608], [6.047, 10.801, 21.62], [3.963, 0.964, 21.618], [1.878, 2.935, 21.616], [6.049, 2.933, 21.622], [8.117, 6.859, 23.642], [3.941, 6.851, 23.65], [1.855, 8.83, 23.637], [8.137, 10.81, 23.63], [6.032, 8.838, 23.638], [3.962, 10.806, 23.645], [1.887, 0.963, 23.614], [8.149, 2.921, 23.622], [6.06, 0.958, 23.626], [3.97, 2.928, 23.637], [1.869, 4.891, 23.65], [6.04, 4.888, 23.661]]}}, {"contact_face": "(110)", "contact_strains_percent": [-1.0, -3.1], "area_angstrom2": 98.6, "formula": "Al36As27Ga49Sb24Ti48", "electron_barrier_eV": 0.05, "hole_barrier_eV": 0.36, "interface_energy_J_per_m2": 0.63, "rough_electron_barriers_at_the_semiconductors_upper_and_lower_faces_from_the_field_in_its_middle_eV": [0.16, -0.05], "depth_of_the_deepest_atom_whose_bonding_differs_from_the_bulks_angstrom": 4.1, "k_mesh": [4, 2, 1], "largest_force_eV_per_angstrom": 0.077, "relaxation_settled": true, "thickest_mixed_layer_angstrom": 1.7, "contact_atoms": 84, "contact_atoms_over_3.6_angstrom_from_the_semiconductors": 45, "structure_from_the_learned_potential": {"lattice_angstrom": [[8.351, 0.0, 0.0], [0.0, 11.811, 0.0], [-1.863, -2.469, 38.191]], "species": ["Ti", "Ti", "Ti", "Ti", "Ti", "Ti", "Ti", "Ti", "Ti", "Al", "Al", "Al", "Al", "Al", "Al", "Al", "Al", "Al", "Ti", "Ti", "Ti", "Ti", "Ti", "Ti", "Ti", "Ti", "Ti", "Ga", "As", "As", "As", "As", "Ga", "Ga", "Ga", "Sb", "Ga", "Ti", "Sb", "Ti", "Sb", "Ga", "Sb", "Ga", "As", "Ga", "As", "As", "Ga", "As", "Ga", "Ga", "Ga", "Ga", "Ga", "Ga", "Sb", "Sb", "Sb", "Sb", "As", "Ga", "As", "Ga", "As", "Ga", "As", "Ga", "Ga", "Sb", "Ga", "Sb", "Ga", "Sb", "Ga", "Sb", "As", "Ga", "As", "Ga", "As", "Ga", "As", "Ga", "Ga", "Sb", "Ga", "Sb", "Ga", "Sb", "Ga", "Sb", "As", "Ga", "As", "Ga", "As", "Ga", "As", "Ga", "Ga", "Sb", "Ga", "Sb", "Ga", "Sb", "Ga", "Sb", "As", "As", "Ga", "As", "Ga", "As", "Ga", "Ga", "Ga", "Sb", "Ga", "Sb", "Ga", "Sb", "Sb", "Ti", "Ga", "As", "Ga", "As", "As", "Ga", "Ti", "Ti", "Ti", "Ti", "Ti", "Ti", "Ti", "Ti", "Ti", "Al", "Al", "Al", "Al", "Al", "Al", "Al", "Al", "Al", "Ti", "Ti", "Ti", "Ti", "Ti", "Ti", "Ti", "Ti", "Ti", "Al", "Al", "Al", "Al", "Al", "Al", "Al", "Al", "Al", "Ti", "Ti", "Ti", "Ti", "Ti", "Ti", "Ti", "Ti", "Ti", "Al", "Al", "Al", "Al", "Al", "Al", "Al", "Al", "Al"], "cartesian_positions_angstrom": [[0.457, 8.531, -17.44], [1.383, 5.904, -17.438], [5.079, 7.208, -17.44], [6.009, 4.58, -17.448], [7.868, 11.154, -17.398], [6.942, 1.975, -17.399], [3.232, 0.654, -17.388], [4.164, 9.835, -17.376], [2.299, 3.275, -17.397], [7.409, 6.556, -16.113], [3.697, 5.241, -16.073], [6.474, 9.196, -16.054], [1.837, 10.501, -16.041], [8.349, 3.937, -16.048], [5.542, 11.819, -16.019], [2.764, 7.872, -16.027], [0.908, 1.315, -16.01], [4.607, 2.613, -15.991], [0.416, 8.545, -14.622], [6.04, 4.579, -14.634], [1.429, 5.865, -14.535], [5.076, 7.258, -14.583], [6.941, 1.982, -14.522], [7.888, 11.143, -14.502], [3.171, 0.683, -14.479], [2.309, 3.29, -14.45], [4.15, 9.884, -14.418], [5.53, 11.904, -13.386], [3.843, 5.213, -13.341], [6.414, 9.298, -13.284], [1.77, 10.381, -13.256], [8.332, 3.873, -13.266], [2.792, 7.899, -13.317], [0.811, 1.348, -13.254], [4.778, 2.677, -13.182], [7.447, 6.598, -13.21], [3.778, 11.118, -11.71], [8.329, 9.439, -11.536], [2.812, 1.849, -11.597], [6.277, 4.602, -11.628], [7.347, 0.442, -11.501], [4.264, 6.262, -10.902], [1.762, 7.094, -11.008], [6.799, 7.013, -10.637], [8.206, 4.585, -9.593], [6.333, 2.736, -9.769], [4.232, 10.297, -9.385], [4.273, 4.361, -9.273], [2.026, 3.321, -9.456], [0.195, 10.399, -9.191], [6.411, 9.081, -9.368], [2.192, 8.94, -9.189], [8.273, 5.727, -7.346], [4.175, 11.75, -7.317], [4.217, 5.793, -7.269], [8.363, 11.825, -7.185], [6.257, 1.517, -7.41], [2.092, 1.574, -7.409], [6.271, 7.412, -7.32], [2.063, 7.268, -7.218], [0.0, 10.334, -5.22], [6.264, 8.96, -5.22], [0.0, 4.429, -5.22], [6.264, 3.055, -5.22], [4.176, 10.334, -5.22], [2.088, 8.96, -5.22], [4.176, 4.429, -5.22], [2.088, 3.055, -5.22], [0.0, 11.708, -3.132], [6.264, 7.381, -3.132], [0.0, 5.803, -3.132], [6.264, 1.476, -3.132], [4.176, 11.708, -3.132], [2.088, 7.381, -3.132], [4.176, 5.803, -3.132], [2.088, 1.476, -3.132], [0.0, 10.334, -1.044], [6.264, 8.96, -1.044], [0.0, 4.429, -1.044], [6.264, 3.055, -1.044], [4.176, 10.334, -1.044], [2.088, 8.96, -1.044], [4.176, 4.429, -1.044], [2.088, 3.055, -1.044], [0.0, 11.708, 1.044], [6.264, 7.381, 1.044], [0.0, 5.803, 1.044], [6.264, 1.476, 1.044], [4.176, 11.708, 1.044], [2.088, 7.381, 1.044], [4.176, 5.803, 1.044], [2.088, 1.476, 1.044], [0.0, 10.334, 3.132], [6.264, 8.96, 3.132], [0.0, 4.429, 3.132], [6.264, 3.055, 3.132], [4.176, 10.334, 3.132], [2.088, 8.96, 3.132], [4.176, 4.429, 3.132], [2.088, 3.055, 3.132], [0.0, 11.708, 5.22], [6.264, 7.381, 5.22], [0.0, 5.803, 5.22], [6.264, 1.476, 5.22], [4.176, 11.708, 5.22], [2.088, 7.381, 5.22], [4.176, 5.803, 5.22], [2.088, 1.476, 5.22], [4.193, 4.235, 7.194], [8.303, 4.264, 7.187], [2.293, 9.215, 7.11], [0.046, 10.334, 7.251], [6.114, 9.162, 7.207], [4.201, 10.682, 7.412], [2.076, 2.941, 7.435], [6.244, 2.824, 7.509], [-0.029, 5.964, 8.846], [2.216, 7.549, 9.117], [3.53, 5.209, 9.301], [6.07, 7.38, 9.238], [0.352, 11.687, 9.296], [6.372, 1.747, 10.106], [2.0, 2.631, 10.215], [8.374, 7.988, 10.644], [2.82, 11.889, 10.912], [7.433, 10.378, 11.076], [5.567, 4.122, 11.073], [3.708, 9.438, 11.102], [0.821, 5.495, 11.174], [4.585, 6.557, 11.205], [0.368, 0.766, 11.808], [7.942, 3.385, 12.052], [5.189, 11.352, 12.081], [3.138, 4.623, 12.046], [4.16, 2.061, 12.069], [5.962, 8.6, 12.15], [2.299, 7.422, 12.17], [1.387, 9.992, 12.216], [6.946, 6.033, 12.293], [8.329, 8.02, 13.607], [6.498, 1.473, 13.583], [2.746, 11.961, 13.601], [1.821, 2.726, 13.595], [5.538, 4.056, 13.657], [7.413, 10.646, 13.683], [3.716, 9.355, 13.704], [0.912, 5.377, 13.759], [4.596, 6.682, 13.75], [0.437, 0.803, 14.984], [5.095, 11.314, 15.018], [4.145, 2.099, 15.009], [7.862, 3.427, 15.032], [1.375, 9.987, 15.061], [6.02, 8.675, 15.071], [3.218, 4.718, 15.047], [2.294, 7.372, 15.081], [6.939, 6.056, 15.103], [5.536, 4.074, 16.473], [1.824, 2.76, 16.445], [6.476, 1.46, 16.445], [4.607, 6.708, 16.51], [0.91, 5.391, 16.505], [3.697, 9.339, 16.5], [8.334, 8.03, 16.5], [2.756, 11.958, 16.458], [7.403, 10.658, 16.484], [6.94, 6.058, 17.918], [3.22, 4.729, 17.9], [7.861, 3.43, 17.889], [6.015, 8.684, 17.928], [2.296, 7.367, 17.932], [5.082, 11.31, 17.906], [1.372, 9.995, 17.922], [4.146, 2.108, 17.881], [0.44, 0.808, 17.888], [5.542, 4.083, 19.312], [1.824, 2.765, 19.316], [6.476, 1.462, 19.324], [4.61, 6.714, 19.343], [0.908, 5.401, 19.339], [3.687, 9.338, 19.353], [8.335, 8.034, 19.352], [2.752, 11.957, 19.338], [7.402, 10.656, 19.35]]}, "structure_relaxed_in_r2scan": {"lattice_angstrom": [[8.351, 0.0, 0.0], [0.0, 11.811, 0.0], [-1.861, -2.502, 38.186]], "species": ["Ti", "Ti", "Ti", "Ti", "Ti", "Ti", "Ti", "Ti", "Ti", "Al", "Al", "Al", "Al", "Al", "Al", "Al", "Al", "Al", "Ti", "Ti", "Ti", "Ti", "Ti", "Ti", "Ti", "Ti", "Ti", "Ga", "As", "As", "As", "As", "Ga", "Ga", "Ga", "Sb", "Ga", "Ti", "Sb", "Ti", "Sb", "Ga", "Sb", "Ga", "As", "Ga", "As", "As", "Ga", "As", "Ga", "Ga", "Ga", "Ga", "Ga", "Ga", "Sb", "Sb", "Sb", "Sb", "As", "Ga", "As", "Ga", "As", "Ga", "As", "Ga", "Ga", "Sb", "Ga", "Sb", "Ga", "Sb", "Ga", "Sb", "As", "Ga", "As", "Ga", "As", "Ga", "As", "Ga", "Ga", "Sb", "Ga", "Sb", "Ga", "Sb", "Ga", "Sb", "As", "Ga", "As", "Ga", "As", "Ga", "As", "Ga", "Ga", "Sb", "Ga", "Sb", "Ga", "Sb", "Ga", "Sb", "As", "As", "Ga", "As", "Ga", "As", "Ga", "Ga", "Ga", "Sb", "Ga", "Sb", "Ga", "Sb", "Sb", "Ti", "Ga", "As", "Ga", "As", "As", "Ga", "Ti", "Ti", "Ti", "Ti", "Ti", "Ti", "Ti", "Ti", "Ti", "Al", "Al", "Al", "Al", "Al", "Al", "Al", "Al", "Al", "Ti", "Ti", "Ti", "Ti", "Ti", "Ti", "Ti", "Ti", "Ti", "Al", "Al", "Al", "Al", "Al", "Al", "Al", "Al", "Al", "Ti", "Ti", "Ti", "Ti", "Ti", "Ti", "Ti", "Ti", "Ti", "Al", "Al", "Al", "Al", "Al", "Al", "Al", "Al", "Al"], "cartesian_positions_angstrom": [[0.465, 8.552, -17.45], [1.382, 5.917, -17.424], [5.074, 7.223, -17.438], [6.01, 4.602, -17.437], [7.871, 11.166, -17.386], [6.943, 1.991, -17.403], [3.235, 0.662, -17.396], [4.164, 9.848, -17.385], [2.294, 3.292, -17.402], [7.413, 6.585, -16.102], [3.698, 5.258, -16.064], [6.479, 9.215, -16.05], [1.839, 10.523, -16.042], [8.349, 3.958, -16.036], [5.548, 11.833, -16.003], [2.751, 7.879, -16.016], [0.91, 1.329, -16.015], [4.608, 2.626, -16.003], [0.418, 8.599, -14.628], [6.055, 4.606, -14.622], [1.422, 5.89, -14.498], [5.073, 7.277, -14.578], [6.931, 2.004, -14.522], [7.918, 11.158, -14.441], [3.17, 0.686, -14.481], [2.314, 3.316, -14.475], [4.149, 9.893, -14.442], [5.517, 11.913, -13.342], [3.848, 5.216, -13.368], [6.382, 9.298, -13.316], [1.844, 10.399, -13.223], [8.342, 3.889, -13.277], [2.807, 7.96, -13.294], [0.838, 1.379, -13.256], [4.758, 2.69, -13.217], [7.446, 6.651, -13.183], [3.793, 11.2, -11.653], [8.378, 9.291, -11.684], [2.824, 1.912, -11.587], [6.232, 4.501, -11.653], [7.437, 0.344, -11.532], [4.328, 6.222, -10.861], [1.807, 6.966, -11.038], [6.888, 6.871, -10.578], [8.122, 4.619, -9.539], [6.299, 2.674, -9.795], [4.231, 10.239, -9.41], [4.249, 4.33, -9.233], [1.979, 3.386, -9.449], [0.157, 10.332, -9.271], [6.419, 8.98, -9.397], [2.164, 8.891, -9.274], [8.263, 5.759, -7.312], [4.166, 11.734, -7.342], [4.189, 5.79, -7.262], [8.366, 11.776, -7.239], [6.264, 1.499, -7.414], [2.076, 1.566, -7.435], [6.241, 7.409, -7.282], [2.055, 7.292, -7.226], [0.0, 10.334, -5.22], [6.264, 8.96, -5.22], [0.0, 4.429, -5.22], [6.264, 3.055, -5.22], [4.176, 10.334, -5.22], [2.088, 8.96, -5.22], [4.176, 4.429, -5.22], [2.088, 3.055, -5.22], [0.0, 11.708, -3.132], [6.264, 7.381, -3.132], [0.0, 5.803, -3.132], [6.264, 1.476, -3.132], [4.176, 11.708, -3.132], [2.088, 7.381, -3.132], [4.176, 5.803, -3.132], [2.088, 1.476, -3.132], [0.0, 10.334, -1.044], [6.264, 8.96, -1.044], [0.0, 4.429, -1.044], [6.264, 3.055, -1.044], [4.176, 10.334, -1.044], [2.088, 8.96, -1.044], [4.176, 4.429, -1.044], [2.088, 3.055, -1.044], [0.0, 11.708, 1.044], [6.264, 7.381, 1.044], [0.0, 5.803, 1.044], [6.264, 1.476, 1.044], [4.176, 11.708, 1.044], [2.088, 7.381, 1.044], [4.176, 5.803, 1.044], [2.088, 1.476, 1.044], [0.0, 10.334, 3.132], [6.264, 8.96, 3.132], [0.0, 4.429, 3.132], [6.264, 3.055, 3.132], [4.176, 10.334, 3.132], [2.088, 8.96, 3.132], [4.176, 4.429, 3.132], [2.088, 3.055, 3.132], [0.0, 11.708, 5.22], [6.264, 7.381, 5.22], [0.0, 5.803, 5.22], [6.264, 1.476, 5.22], [4.176, 11.708, 5.22], [2.088, 7.381, 5.22], [4.176, 5.803, 5.22], [2.088, 1.476, 5.22], [4.18, 4.26, 7.211], [8.309, 4.252, 7.166], [2.292, 9.234, 7.093], [0.046, 10.343, 7.245], [6.11, 9.177, 7.207], [4.201, 10.708, 7.414], [2.084, 2.92, 7.454], [6.235, 2.823, 7.53], [-0.079, 5.979, 8.802], [2.141, 7.59, 9.101], [3.475, 5.277, 9.305], [6.038, 7.403, 9.206], [0.486, 11.631, 9.32], [6.359, 1.732, 10.131], [1.975, 2.607, 10.24], [8.326, 7.977, 10.67], [2.83, 11.852, 10.852], [7.426, 10.345, 11.05], [5.594, 4.081, 11.092], [3.727, 9.425, 11.075], [0.788, 5.506, 11.181], [4.639, 6.455, 11.18], [0.334, 0.732, 11.791], [7.983, 3.352, 12.07], [5.209, 11.352, 12.048], [3.092, 4.575, 12.032], [4.129, 2.028, 12.06], [5.941, 8.549, 12.134], [2.349, 7.396, 12.136], [1.393, 9.971, 12.21], [6.947, 5.985, 12.368], [8.341, 8.004, 13.576], [6.489, 1.456, 13.593], [2.756, 11.934, 13.581], [1.828, 2.709, 13.619], [5.538, 4.01, 13.67], [7.412, 10.614, 13.657], [3.724, 9.34, 13.676], [0.924, 5.368, 13.759], [4.596, 6.651, 13.736], [0.435, 0.78, 14.973], [5.108, 11.284, 15.018], [4.126, 2.068, 15.022], [7.874, 3.416, 15.057], [1.377, 9.972, 15.04], [6.024, 8.648, 15.055], [3.213, 4.701, 15.062], [2.298, 7.36, 15.077], [6.946, 6.034, 15.12], [5.538, 4.05, 16.476], [1.826, 2.741, 16.453], [6.481, 1.435, 16.446], [4.608, 6.691, 16.506], [0.92, 5.38, 16.515], [3.701, 9.319, 16.496], [8.342, 8.021, 16.488], [2.76, 11.936, 16.453], [7.41, 10.633, 16.48], [6.944, 6.041, 17.916], [3.225, 4.714, 17.918], [7.858, 3.413, 17.894], [6.029, 8.667, 17.934], [2.295, 7.353, 17.936], [5.077, 11.286, 17.903], [1.379, 9.979, 17.929], [4.146, 2.09, 17.884], [0.447, 0.79, 17.893], [5.547, 4.064, 19.324], [1.825, 2.747, 19.322], [6.48, 1.444, 19.321], [4.616, 6.699, 19.344], [0.911, 5.384, 19.342], [3.694, 9.322, 19.357], [8.336, 8.021, 19.351], [2.758, 11.94, 19.344], [7.405, 10.636, 19.349]]}}], "notes_on_the_results": {"notes": ["in cell 2 the two interfaces together are rich in the semiconductor's anions, as the search could choose among a face's endings and add atoms; a real contact with fewer to draw on could have another barrier", "at electron barriers under 0.19 eV the Fermi level is inside r²SCAN's own conduction band, whose electrons may hold the barrier up", "at hole barriers under −0.03 eV the Fermi level is inside r²SCAN's own valence band, whose holes may hold the barrier up", "in 1 of its 4 cells the two crystals have mixed, so the interface isn't abrupt: the barrier there is that of the mixed layer found, and not of the contact's own crystal and face, and the interface energy includes the heat of that reaction, as far as this thin cell and short search let it go", "the search could add or remove atoms at the chemical potentials given, as if from a reservoir, and the interface energy includes what that gained; had the two crystals been their only source, with pure elements left over or the alloy's proportions shifted, the same cells would give 0.91 J/m², or less if those elements reacted in turn"]}, "run_times": ["structure search with the learned potential PET-MAD, 6 runs (83 to 191 atoms): 512 to 1,522 s each on 16 vCPUs (AMD EPYC).", "r²SCAN relaxation in our DFT code, 3 runs (83 to 184 atoms): 63 to 508 s each on 16 vCPUs (AMD EPYC, Intel Xeon).", "r²SCAN single point in our DFT code (94 atoms): 283 s on 16 vCPUs (AMD EPYC).", "r²SCAN single point in our DFT code (83 atoms): 61 s on 16 vCPUs (AMD EPYC).", "r²SCAN relaxation in our DFT code (191 atoms): 183 s on 60 vCPUs (Intel Xeon).", "r²SCAN single point in our DFT code, 2 runs (184 to 191 atoms): 107 to 158 s each on 60 vCPUs (AMD EPYC, Intel Xeon)."]}